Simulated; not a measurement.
{"formula": "Na3BaEu2BiSb2", "space_group": "Amm2", "property": "altermagnetism and spin splitting", "method": {"name": "r²SCAN+rVV10", "program": "dft", "known_error": "Its classing of a given order agreed with a second analysis for all 137 antiferromagnets in our tests, so it is as sure as the calculated order and structure."}, "notes": ["These values belong to the calculated collinear order, which may well not be the real one, and another order would have others.", "The values leave out spin–orbit coupling.", "The remaining notes are on the crystal's structure and ground state.", "r²SCAN can make the volume of a compound of divalent Eu 5% too small.", "r²SCAN puts europium's filled 4f states too high, so the real gap may be much wider than r²SCAN's.", "The ground state's two gaps alone don't show whether spin–orbit coupling has inverted the bands.", "With spin–orbit coupling a gap in r²SCAN+rVV10 is usually too narrow, unless the bands are inverted, so it needn't be nearer the real one than the gap without.", "r²SCAN+rVV10 can choose the wrong magnetic order, or give one to a crystal that really has none."], "caution": "The crystal's structure or ground state is in some doubt; see the notes after the results.", "values": {"is_altermagnet": false, "largest_spin_moment_within_a_sphere_μB": 6.97, "best_other_order_less_best_altermagnet_meV_per_magnetic_atom": -2.0}, "structure": {"cell": {"a": 4.899, "b": 14.488, "c": 8.131}, "sites": [["Na", "2a", 0, 0, 0], ["Na", "4d", 0, 0.1218, 0.3661], ["Ba", "2b", 0.5, 0, 0.6743], ["Eu", "4e", 0.5, 0.2102, 0.0389], ["Bi", "2b", 0.5, 0, 0.234], ["Sb", "4d", 0, 0.1732, 0.7498]], "relaxed_in": "r²SCAN+rVV10", "starting_structure": "a calculated one from the Open Quantum Materials Database"}, "ground_state": {"method": "r²SCAN+rVV10", "program": "dft", "energy_above_hull_meV_per_atom": 8, "magnetic_order": "antiferromagnetic", "kind_of_order_is_decided_in_this_method": false}, "notes_on_the_results": {"notes": ["In the calculated order, spins are parallel out to 4.23 Å, and opposed in all of the Eu–Eu pairs at 4.90 Å and in all at 6.09 Å. The real crystal's pattern can be another.", "It isn't an altermagnet, since a translation takes one spin's atoms to the other's, which makes the two spins' bands the same at every k-point. Of the orders that were searched, the best altermagnet lies 2 meV per Eu higher. That compares the best order of each sort on the structure and k-points of the search's rougher runs, and so leaves out what each gains by relaxing.", "The remaining notes are on the crystal's structure and ground state.", "The magnetic order is undecided, since the lowest states are too close to rank with confidence.", "The gap depends on the order: in r²SCAN+rVV10 and on the same k-points, another state, with a net moment of 14.0 μB per formula unit, has no gap."]}}